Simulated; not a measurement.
{"formula": "C11H7BF9N3", "space_group": "P2_1", "property": "refractive index and optical absorption", "method": {"name": "r²SCAN+rVV10 by independent particles, moved to HSE06's gap, without excitons, local fields, phonons or spin–orbit coupling", "program": "dft", "known_error": "In our tests on three crystals of molecules or rare-gas atoms the refractive index was 6 to 9% too high, partly because their relaxed cells are denser than the measured ones."}, "notes": ["Local fields, which are strong in a molecule or a molecular ion, would lower the index most along its bonds, and can halve the birefringence.", "The onsets rest on HSE06's gap, which is too narrow in such crystals, and leave out excitons, which lower a real edge and so take back much of that error, or reverse it. In our two tests, that gap lay 0.3 and 0.4 eV above the measured edge of absorption.", "The remaining notes are on the crystal's structure and ground state.", "In a crystal of molecules, the gap in r²SCAN+rVV10 was typically 35 to 45% narrower than by G₀W₀ in our tests."], "structure": {"cell": {"a": 8.043, "b": 7.603, "c": 10.55, "beta": 101.12}, "sites": [["C", "2a", -0.0027, 0, 0.2287], ["C", "2a", 0.0153, 0.6609, 0.8343], ["C", "2a", 0.0527, 0.3109, 0.2297], ["C", "2a", 0.08, 0.9896, 0.3561], ["C", "2a", 0.1325, 0.3007, 0.3579], ["C", "2a", 0.1479, 0.1399, 0.4218], ["C", "2a", 0.3069, 0.0676, 0.7452], ["C", "2a", 0.3462, 0.0158, 0.883], ["C", "2a", 0.4, 0.1913, 0.5869], ["C", "2a", 0.4161, 0.6787, 0.1811], ["C", "2a", 0.4595, 0.5455, 0.0819], ["H", "2a", 0.2781, 0.0993, 0.9401], ["H", "2a", 0.2982, 0.65, 0.2131], ["H", "2a", 0.3109, 0.8797, 0.8961], ["H", "2a", 0.4145, 0.8151, 0.1487], ["H", "2a", 0.3943, 0.4219, 0.0913], ["H", "2a", 0.421, 0.5926, -0.0166], ["H", "2a", 0.4743, 0.255, 0.5257], ["B", "2a", 0.503, 0.6334, 0.7243], ["N", "2a", 0.182, 0.0496, 0.6472], ["N", "2a", 0.2436, 0.1284, 0.5481], ["N", "2a", 0.4399, 0.1558, 0.7117], ["F", "2a", 0.0419, 0.4638, 0.1673], ["F", "2a", 0.0678, 0.3566, 0.8343], ["F", "2a", 0.0929, 0.6713, 0.9573], ["F", "2a", 0.1004, 0.8336, 0.4138], ["F", "2a", 0.1978, 0.4452, 0.4186], ["F", "2a", 0.346, 0.5969, 0.7557], ["F", "2a", 0.3709, 0.1309, 0.1637], ["F", "2a", 0.4588, 0.0063, 0.3624], ["F", "2a", 0.5005, 0.7997, 0.6654]], "relaxed_in": "r²SCAN+rVV10", "starting_structure": "a measured one from the Crystallography Open Database"}, "values": {"refractive_index_at_long_wavelengths": 1.61, "electronic_permittivity": 2.58, "refractive_index_at_589_nm": 1.63, "refractive_index_at_589_nm_by_polarisation": {"at 21° from a": 1.5, "along b": 1.63, "at 32° from c": 1.76}, "birefringence_at_long_wavelengths": 0.237, "birefringence_at_589_nm": 0.265, "abbe_number": 31, "onset_of_direct_absorption_at_1_per_μm_eV": 5.11, "onset_above_band_gap_eV": 0.01, "onset_of_direct_absorption_at_10_per_μm_eV": 5.12, "direct_absorption_at_589_nm_per_μm": 0, "efficiency_of_an_ideal_solar_cell_0.5_μm_thick_by_direct_absorption_percent": 0.0}, "ground_state": {"method": "r²SCAN+rVV10", "program": "dft", "energy_above_hull_meV_per_atom": 293, "magnetic_order": "none"}, "notes_on_the_results": {"notes": ["Every transition is moved up by 0.96 eV, which makes the least direct gap 5.11 eV, as in HSE06. That is also its band gap, to within 0.02 eV.", "The transition across r²SCAN+rVV10's least direct gap, at Γ, is weak: its Kane energy 2|p|²/m is 0.50 eV, as a mean over polarisations. The first transition at that point whose mean Kane energy is 1 eV or more lies 0.21 eV higher. But absorption is strong just above that gap, so the transition across the least direct gap doesn't describe the edge.", "The polarisations' onsets lie close together: their spread, from where one reaches 1 per μm to where all do, is 0.03 eV.", "Up to 12 eV, the mean ε₂, smoothed by 0.1 eV, has 6 peaks, of which the lowest in energy and the most prominent are 4.1 at 5.4 eV, 4.3 at 6.3 eV, 1.5 at 7.8 eV and 1.3 at 8.3 eV.", "The remaining notes are on the crystal's structure and ground state.", "Its volume ends 5% smaller than in the measured structure from which it began. The calculation leaves out thermal and zero-point expansion."]}, "run_times": {"this_property": ["HSE06 single point with band energies (62 atoms, 12 k-points, bands at 7 k-points): 77 s on 16 vCPUs (Intel Xeon).", "r²SCAN+rVV10 single point with independent-particle optics (62 atoms, 30 k-points, 284 bands, k·p interpolation between the k-points): 37 s on 16 vCPUs (AMD EPYC).", "r²SCAN+rVV10 single point with independent-particle optics (62 atoms, 30 k-points, 1 k-point for the optics, 95 empty bands): 25 s on 16 vCPUs (AMD EPYC).", "Together these used 37 vCPU-minutes."]}}